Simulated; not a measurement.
{"formula": "InN", "space_group": "F-43m", "property": "point defect", "of": {"defect": "N on In's site"}, "method": {"name": "r²SCAN supercell at one k-point, searched from several starting structures in PBEsol, corrected for its size, and set against HSE06's band edges", "program": "VASP 6.6.1, with our DFT code for the band edges and the permittivity, and pydefect 0.10.1 for the correction", "known_error": "This sort of defect wasn't checked systematically, but donors' levels deeper than 0.1 eV were 0.4 eV from measured ones on average, and anion vacancies' 0.6 eV; formation energies were 0.5 eV off for Schottky and Frenkel pairs, nearly all in halides, and a like calculation of neutral oxygen vacancies was 0.8 eV off; those tests had no host whose gap r²SCAN closes."}, "caution": "Some of these results are doubtful; see the notes after them.", "values": {"host_band_gap_eV": 0.47, "stable_charges": null, "transition_levels": [{"charges": "+2/+1", "above_valence_band_eV": 0.45, "below_conduction_band_eV": 0.02, "kind": "shallow donor"}, {"charges": "+1/0", "above_valence_band_eV": 0.46, "below_conduction_band_eV": 0.01, "kind": "shallow donor"}], "formation_energy_with_fermi_level_at_valence_band_top_eV": {"+2": 4.9, "+1": 5.35, "0": 5.81}, "formation_energy_with_fermi_level_in_mid_gap_eV": 5.37, "growth_for_these_energies": {"chemical_potentials_from_elements_at_0_K_eV": {"N": -0.17, "In": 0.0}, "in_equilibrium_with": ["elemental In"]}}, "structure": {"cell": {"a": 4.999}, "sites": [["In", "4a", 0, 0, 0], ["N", "4c", 0.25, 0.25, 0.25]], "relaxed_in": "r²SCAN", "starting_structure": "a calculated one from the Open Quantum Materials Database"}, "ground_state": {"method": "r²SCAN", "program": "our DFT code", "energy_above_hull_meV_per_atom": 13, "magnetic_order": "none"}, "notes_on_the_results": {"notes": ["Charges from +2 to 0 were calculated, in a supercell of 54 atoms whose images lie 10.6 Å apart. There, at one mean-value k-point, away from Γ, VASP relaxed twelve defect structures with PBEsol, and then, with r²SCAN, the best at each charge that the defect held. A relaxation stops, often at its first step in the second functional, once it is predicted to gain under 4 meV more in the first or 8 meV in the second, and that gain is counted. One that runs out of steps may have up to 50 meV left. The size correction (after Kumagai and Oba) uses a static permittivity of 12.7, from our DFT code's perturbation theory with r²SCAN. That functional gives this crystal next to no gap, so the permittivity is a rough one, from a coarse k-mesh that avoids the points of high symmetry, and with the response to a field in HSE06.", "Aligned by the mean electrostatic potential, HSE06's valence-band top lies 0.46 eV below r²SCAN's, and its conduction-band bottom level with r²SCAN's, whose gap is 0.00 eV with the supercell's settings. Since its bands meet or nearly do, r²SCAN's edges needn't be the same states as HSE06's, so whatever rests on them is rough. Unless it is said below, a deep level stays put while those edges move, so its depth changes by that edge's shift.", "The level (+2/+1) is shallow: no deeper state of its electron was found by a search that began in PBEsol, and a hydrogen-like model with a calculated band mass of 0.065 free-electron masses binds it by roughly 0.022 eV. The level (+1/0) is shallow: no deeper state of its electron was found by a search that began in PBEsol, and a hydrogen-like model with a calculated band mass of 0.065 free-electron masses binds it by under 0.01 eV.", "At a charge of +2, it has 3 N at 1.39 Å, where In had 4 N at 2.16 Å (of which 1 N is now 3.01 Å away), and lies 0.6 Å off the site.", "By these energies the crystal can't form from N₂ at 1000 K and 1 bar (−1.03 eV for N), so the growth that needs the least of that gas is taken, whether or not it is the best.", "No run was made at a negative charge, since the search stops where PBEsol shows no level of the defect's own for more electrons, so such a state isn't ruled out.", "A separate search, for the crystal's doping limits, found this defect lower, with a formation energy at the valence-band top of 4.61 eV at a charge of +3. So which charges are stable isn't settled, nor is any level or energy that this undercuts.", "These numbers aren't settled, and are only for information. The charges that came out stable are +2, +1 and 0.", "With so narrow a gap in r²SCAN the bands are far from parabolic, so the band mass is rough, and so is a shallow level's depth. Only the nearest neighbours are listed, so longer bonds may be left out.", "The remaining notes are on the crystal's structure and ground state.", "The crystal lies 13 meV per atom above another structure of this formula, a measured one (COD 1010169) in space group P6_3mc.", "The ground state's bands, in r²SCAN, touch or overlap only slightly, and that functional can close a real gap."]}, "run_times": {"this_property": ["Our DFT code, r²SCAN single point, 2 runs (2 atoms): 3 s (7×7×7 k-mesh) and 6 s (19×19×19 k-mesh) on 4 vCPUs (AMD EPYC).", "Our DFT code, HSE06 single point (2 atoms, 8×8×8 k-mesh): 4 s on 16 vCPUs (AMD EPYC).", "Our DFT code, HSE06 single point with band energies (2 atoms, 8×8×8 k-mesh, bands at 2 k-points): 9 s on 16 vCPUs (AMD EPYC).", "Our DFT code, r²SCAN single point with band energies (2 atoms, 8×8×8 k-mesh, bands at 4 k-points): 4 s on 4 vCPUs (AMD EPYC).", "Our DFT code, r²SCAN DFPT permittivity and Born charges with their ground state, stopped by an error (2 atoms, 6×6×6 k-mesh): 2 s on 16 vCPUs (AMD EPYC).", "Our DFT code, HSE06 DFPT permittivity and Born charges with their ground state (2 atoms, 6×6×6 k-mesh): 2.7 min on 16 vCPUs (Intel Xeon).", "Our DFT code, r²SCAN DFPT Γ-point phonons with their ground state (2 atoms, 6×6×6 k-mesh): 13 s on 4 vCPUs (AMD EPYC).", "pydefect, finite-size charge corrections, 9 runs: 2 to 3 s each on 4 vCPUs (AMD EPYC), summing to 19 s.", "Its runs, timed or not, include those on the perfect crystal, and any on an element, but not those behind its hull of competing phases."]}}